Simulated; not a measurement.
{"what": "Modifying a surface, as before an etch: added Cl, on bare Ti(0001)", "coverage": "12 Cl atoms in the cell, which is 13.5 per nm², or 1 for each (1×1) cell of the unreconstructed face", "series": "The coverage changes, through 1, 3, 4, 6, 9, 12 and 18 in the cell.", "method": "Plane-wave PAW DFT in our DFT code, with a smooth cutoff centred on 570 eV, a shifted 4×4 mesh, a dipole correction, and Gaussian smearing of 0.2 eV, extrapolated to zero. Slabs and gases were relaxed in r²SCAN+rVV10. RPBE and rev-vdW-DF2 are single points on the r²SCAN+rVV10 structures and lattice, and of those only rev-vdW-DF2 has dispersion. The cell keeps the untreated lattice, so a modified layer can be strained. Energies have no zero-point, thermal or spin–orbit terms, and none is a barrier. Each slab's energy had a search for lower electronic states, spin-polarised ones included. Each gas is the lowest of a few shapes, in each functional's own lowest spin, which needn't be the measured ground state.", "starting_surface": "Ti₆₀, over 89.1 Å². The slab was cut from the bulk crystal, with 5 atomic layers. The lowest 2 are held at the bulk's places.", "search": "Basin hopping with short anneals, on the learned potentials PET-MAD-XS and PET-MAD-S (1.6), which have no spin, tried 26,138 structures, with the added atoms on the surface, in its bonds and beneath it. The lowest structures at a neighbouring coverage (after a further search) were also tried here, first on a learned potential. The surface's own atoms could move, but none was added or lost. A structure didn't count if a molecule had come off, if two like added atoms had bonded, if one lay among the held atoms, or if it stood over 6 Å above the starting top. DFT calculated 16 of them and relaxed 2, with PET-MAD-S choosing the optimiser's steps. The lowest in this cell needn't be the real surface's form, nor one that it can reach.", "known_errors": "This kind's check against measurements passed for structures, and missed for energies and levels. In r²SCAN+rVV10, 25 bond lengths of adatoms on metals, Si and Ge were off by a mean 1.3% (0.03 Å), and the commonest site was right in all 30 layers, though for I on Ni(100) the lowest structure was a rebuilt one, and not the measured overlayer. It overbound H, O, Cl and I on metals by a mean 12% of the bond to the free atom (0.41 eV in 14 cases, against a mark of 8%), and by 28% in the four with a halogen. On those 14, rev-vdW-DF2 erred by 12% and RPBE by 5%. They take the lowest calculated coverage, which can be below the measured one. In r²SCAN+rVV10, eight changes of a work function, ionisation energy or electron affinity were off by a mean 38% (0.51 eV, against a mark of 25%), and 11 of 12 measured signs were right. The largest error was 87% (2.6 eV), for O on diamond, where the search found a rebuilt layer that the real surface needn't have. Against nine measured enthalpies of reactions among main-group gases, the bare electronic energies were off by a mean 2% (0.16 eV) in r²SCAN+rVV10, 8% in RPBE, 5% in rev-vdW-DF2 and 2% in HSE06. Against four of tungsten's fluorides, which also lack spin–orbit coupling, r²SCAN+rVV10 overbound by a mean 7% (0.9 eV). Removal energies haven't been checked against measurements, and aren't etch rates. They can jump by several eV between coverages, with how well the hole heals. Of about 1,600 whose remaining atoms another calculation also reached, a fifth were over 10% lower with the rest in its lowest known form. RPBE's removal energies can be far below the others'. In one test each on Si, TiN and HfO₂, relaxing the slabs in RPBE at its own volume raised them by 1, 5 and 19% (up to 0.65 eV), which closed under a fifth of that difference. A second search, twice as hard and from another seed, ended over 0.05 eV a cell above or below the first in 3 of 78 plain overlayers, and in 33 of 76 rebuilt layers. Those 33 differed by a median 3% of the mean reaction energy (0.04 eV), and four by over 10%. On the same structures and one k-point, VASP differed from our DFT code by a mean 0.7% in both 173 reaction energies (0.01 eV) and 100 removal energies (0.03 eV).", "doubts": ["Some of these results are doubtful; see the notes after them."], "lowest_structure_in_r²SCAN+rVV10": "The added atoms lie on the surface, and break none of its back bonds.", "reaction_energies_eV (negative is downhill)": [{"reaction": "1/2 Cl₂(g) → Cl(surface)", "mean_from_the_starting_surface": {"r²SCAN+rVV10": -3.42, "RPBE": -2.52, "rev-vdW-DF2": -3.19}, "methods_on_its_sign": "they agree", "mean_from_9_to_12_in_the_cell": {"r²SCAN+rVV10": -2.51, "RPBE": -1.34, "rev-vdW-DF2": -2.32}}, {"reaction": "Cl(g) → Cl(surface)", "mean_from_the_starting_surface": {"r²SCAN+rVV10": -4.73, "RPBE": -3.81, "rev-vdW-DF2": -4.61}, "methods_on_its_sign": "they agree"}, {"reaction": "HCl(g) → Cl(surface) + 1/2 H₂(g)", "mean_from_the_starting_surface": {"r²SCAN+rVV10": -2.46, "RPBE": -1.61, "rev-vdW-DF2": -2.33}, "methods_on_its_sign": "they agree"}], "taking_off_an_atom": {"about": "The energy to take one atom of the surface into the gas, alone or with ligands from within 5 Å. PET-MAD-S ranked up to 12 unlike atoms that have enough within that reach, mostly with only their own and the nearest others, and DFT relaxed what the easiest of those left behind. That had no further search, so each value is an upper bound on its reaction's energy in this cell. A lone atom was taken from a modified site. Bonds and moves are net changes, since a like atom can drop into the hole. Only these products were tried.", "from_this_surface": [{"leaves_as": "Ti(g)", "its_unpaired_electrons_in_r²SCAN+rVV10": 4, "energy_eV": {"r²SCAN+rVV10": 7.56, "RPBE": 6.99, "rev-vdW-DF2": 7.97}, "methods_on_the_sign": "they agree", "bonds_cut": {"Ti–Ti": 9, "Ti–Cl": 3}, "atoms_tried": 1, "largest_move_of_the_rest_Å": 0.07}, {"leaves_as": "TiCl₄(g)", "its_unpaired_electrons_in_r²SCAN+rVV10": 0, "energy_eV": {"r²SCAN+rVV10": 3.74, "RPBE": -0.07, "rev-vdW-DF2": 3.66}, "methods_on_the_sign": "they disagree, though the two with dispersion agree", "bonds_cut": {"Ti–Cl": 9, "Ti–Ti": 9}, "its_ligands": "It had 3 of its 4 ligands, and took 1 from other atoms.", "atoms_tried": 1, "largest_move_of_the_rest_Å": 0.5}], "from_the_starting_surface": [{"leaves_as": "Ti(g)", "its_unpaired_electrons_in_r²SCAN+rVV10": 4, "energy_eV": {"r²SCAN+rVV10": 6.17, "RPBE": 5.7, "rev-vdW-DF2": 6.24}, "methods_on_the_sign": "they agree", "bonds_cut": {"Ti–Ti": 9}, "atoms_tried": 1, "largest_move_of_the_rest_Å": 0.1, "doubts": ["Some of these results are doubtful; see the notes after them."], "notes_on_the_results": {"doubts": ["It's magnetic in r²SCAN+rVV10 (41.6 μB over all atoms) but hardly or not at all in rev-vdW-DF2, so that may be r²SCAN's known excess of magnetism.", "In RPBE the program warned of: unconfirmed state.", "In rev-vdW-DF2 the program warned of: unconfirmed state."]}}]}, "the_modified_layer": {"about": "All in r²SCAN+rVV10, as means over each group. For the surface's own atoms, two numbers are the values before and after the modification. Bonds are judged by distance. A back bond joins two of the starting surface's atoms, other than H and terminal groups, and counts as broken once it's 25% longer or another atom has gone into it. ICOHP (more negative for a stronger covalent bond, and not a bond energy) and the bond order ICOBI come from our DFT code's own, still provisional projection, and compare only between bonds of the same elements. Bader's charges are left out where their basins are in doubt. Löwdin's depend on the projection, and show only trends.", "added_atoms": [{"atoms": "12 Cl, bonded to 3 Ti, in an fcc hollow", "height_over_those_Å": 1.71, "Löwdin_charge_e": -0.2, "Cl–Ti": {"length_Å": 2.402, "ICOHP_eV": -2.33, "ICOBI": 0.36}}], "lowest_and_highest_added_atom_over_the_starting_top_Å": [1.71, 1.71], "mean_distance_to_the_nearest_like_added_atom_Å": {"Cl": 2.93}, "the_surface's_atoms": [{"atoms": "12 Ti, bonded to 3 Cl of the added atoms", "rise_Å": 0.01, "change_of_Löwdin_charge_e": 0.17, "size_of_the_Hirshfeld_moment_μB": [1.35, 0.01], "back_bonds_an_atom": {"before": 9.0, "kept": 9.0}, "kept_back_bonds": {"to": "Ti", "length_Å": [2.878, 2.887], "ICOHP_eV": [-1.28, -1.13], "ICOBI": [0.433, 0.358]}}], "broken_back_bonds_in_the_cell": 0, "the_cell's_net_and_summed_absolute_moments_μB": {"before": [30.19, 42.5], "after": [15.04, 22.8], "note": "20.9 of that last sum lies on the held atoms at the slab's back, and not in the modified layer."}}, "levels_eV": {"work_function_before_and_after": {"r²SCAN+rVV10": [4.11, 4.19], "RPBE": [4.09, 3.96], "rev-vdW-DF2": [4.6, 4.33]}, "its_change": {"r²SCAN+rVV10": 0.09, "RPBE": -0.13, "rev-vdW-DF2": -0.27}}, "other_structures": {"others_that_r²SCAN+rVV10_relaxed_to_within_0.01_to_0.2_eV_a_cell": 0, "some_with_other_sites_or_bonds (which needn't be the next lowest)": [{"r²SCAN+rVV10_energy_above_this_one_eV_a_cell": 0.59, "added_atoms": "12 Cl bonded to 3 Ti. Broken bonds of the surface's own: 12. New ones: 12."}]}, "structure": {"about": "Relaxed in r²SCAN+rVV10, in Cartesian Å, and without its 36 deepest atoms.", "cell": [[10.141, 0.0, 0.0], [-5.071, 8.783, 0.0], [0.0, 0.0, 29.0]], "added": ["Cl 0.01 2.93 12.97", "Cl 2.54 7.32 12.97", "Cl 0.00 5.85 12.97", "Cl 2.54 4.39 12.97", "Cl 0.00 0.00 12.97", "Cl 7.61 1.46 12.97", "Cl 2.54 1.46 12.97", "Cl 5.08 0.00 12.97", "Cl -2.53 4.39 12.97", "Cl 5.08 5.86 12.97", "Cl -2.53 7.32 12.97", "Cl 5.08 2.93 12.97"], "others": ["Ti 0.85 4.39 11.26", "Ti 0.85 7.32 11.26", "Ti 3.39 8.78 11.26", "Ti 0.85 1.46 11.26", "Ti -1.69 2.93 11.26", "Ti 5.92 4.39 11.26", "Ti -4.22 7.32 11.26", "Ti 3.39 0.00 11.26", "Ti 3.39 2.93 11.26", "Ti 3.39 5.85 11.26", "Ti -1.69 5.86 11.26", "Ti 5.92 1.46 11.26", "Ti 6.76 2.93 9.02", "Ti -0.84 7.32 9.02", "Ti -3.38 8.78 9.02", "Ti 1.69 2.93 9.02", "Ti 4.23 4.39 9.02", "Ti 1.69 5.85 9.02", "Ti 4.23 7.32 9.02", "Ti -0.84 1.46 9.02", "Ti -3.38 5.85 9.02", "Ti -0.84 4.39 9.02", "Ti 4.23 1.46 9.02", "Ti 1.69 8.78 9.02"]}, "notes_on_the_results": {"doubts": ["Of the starting surface: It's magnetic in r²SCAN+rVV10 (42.5 μB over all atoms) but hardly or not at all in rev-vdW-DF2, so that may be r²SCAN's known excess of magnetism.", "Of the starting surface: In RPBE the program warned of: unconfirmed state.", "Of the starting surface: In rev-vdW-DF2 the program warned of: unconfirmed state."]}, "run_times": ["r²SCAN+rVV10 relaxation of the starting surface in our DFT code, with other functionals' single points (60 atoms): 4,420 s on 32 vCPUs (AMD EPYC).", "r²SCAN+rVV10 relaxations of a gas in our DFT code, with other functionals' single points, 6 runs (1 to 5 atoms): 29 to 350 s each on 8 vCPUs (AMD EPYC).", "relaxations with the treatment undone, on the learned potential PET-MAD-S (1.6): 19 s on 32 vCPUs (AMD EPYC).", "r²SCAN+rVV10 relaxations of the surfaces that products leave behind, in our DFT code, with other functionals' single points, 2 runs (59 to 67 atoms): 4,651 to 7,824 s each on 32 vCPUs (AMD EPYC, Intel Xeon).", "basin hopping on the learned potentials PET-MAD-XS and PET-MAD-S (1.6), 3 runs (72 atoms): 1,148 to 1,823 s each on 16 vCPUs (AMD EPYC, Intel Xeon).", "r²SCAN+rVV10 relaxations of a coverage's candidates in our DFT code, with other functionals' single points (72 atoms): 17,125 s on 32 vCPUs (Intel Xeon).", "relaxations with a learned potential, and not DFT (72 atoms): 1 s on one shared H100."]}